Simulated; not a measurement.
{"formula": "Cs2VTe2Se", "space_group": "C2/m", "property": "magnetic ordering temperature, exchange couplings and magnons", "method": {"name": "r²SCAN linear response, with a classical Monte Carlo", "program": "The DFT code and UppASD 6.0.2"}, "notes": ["The spins are turned slightly, with all the electrons free to relax, and the energy is mapped on E = −Σ J e·e over pairs of unit vectors, so a positive J favours parallel spins.", "The Curie–Weiss temperature is much rougher than an ordering temperature, and can have the wrong sign where couplings compete.", "A coupling's neighbours are the number of such pairs that an atom of its first site has, on average.", "With the same couplings, quantum spins S would have mean-field and Curie–Weiss temperatures (S + 1)/S times as large as these classical ones.", "The values leave out spin–orbit coupling.", "The remaining notes are on the crystal's structure and ground state.", "Without a U, the gap in r²SCAN+rVV10 of a compound with moments on an open d shell can be several times too narrow.", "r²SCAN+rVV10 can choose the wrong magnetic order, or give one to a crystal that really has none."], "caution": "Some of these results are doubtful; see the notes after them.", "structure": {"cell": {"a": 14.883, "b": 7.695, "c": 10.801, "beta": 126.41}, "sites": [["Cs", "4i", 0.0844, 0, 0.3457], ["Cs", "4i", 0.2773, 0, 0.1732], ["V", "4i", 0.4037, 0, 0.846], ["Te", "4i", 0.2083, 0, 0.7687], ["Te", "4i", 0.4047, 0, 0.6156], ["Se", "4g", 0, 0.2536, 0]], "relaxed_in": "r²SCAN+rVV10", "starting_structure": "a calculated one from the Open Quantum Materials Database"}, "values": {"neel_temperature_K": null, "mean_field_temperature_K": null, "curie_weiss_temperature_K": -247, "model_keeps_the_order": true, "magnon_bandwidth_meV": null, "mean_spins_by_hirshfeld_partitioning_μB": {"V": 0.57}, "chief_couplings": [{"pair": "V–V", "distance_Å": 2.82, "neighbours": 1, "spins": "opposed", "J_meV": -62.2}, {"pair": "V–V", "distance_Å": 7.69, "neighbours": 2, "spins": "opposed", "J_meV": -0.28}, {"pair": "V–V", "distance_Å": 8.2, "neighbours": 2, "spins": "parallel", "J_meV": -0.18}, {"pair": "V–V", "distance_Å": 9.56, "neighbours": 6, "spins": "half opposed", "J_meV": -0.05}]}, "ground_state": {"method": "r²SCAN+rVV10", "program": "dft", "energy_above_hull_meV_per_atom": 37, "magnetic_order": "antiferromagnetic"}, "notes_on_the_results": {"notes": ["In this calculation it is an insulator. The spins of V are given the atoms' own moments, by Hirshfeld's partitioning, since the DFT code's figure for the moment that turns with each is much smaller, or of the other sign. The magnons depend on that choice, and are rough.", "All of one atom's couplings add up to: V +62.4 meV. In such a sum each counts as positive where it favours this order. The model fades them out between 7 and 14 Å, and each sum is of the faded ones, though the chief couplings are given whole. In the model, parallel spins lie 63 meV per spin above this order, with the structure held.", "This order isn't quite stable in the model, but cooling it in UppASD finds nothing that is lower by a thousandth of its energy.", "In a classical Monte Carlo (UppASD) it is disordered even at a twenty-fifth of the 242 K of mean field, so no ordering temperature or magnons are given. Its couplings of over a twentieth of the strongest join the spins only into small groups.", "The response is on a k-mesh of 36 points, with a smearing of 0.05 eV."]}, "run_times": {"this_property": ["r²SCAN single point (24 atoms, 18 k-points, spin-polarised, light settings): 17 s on 16 vCPUs (Intel Xeon).", "r²SCAN single point with exchange couplings (24 atoms, 36 k-points, spin-polarised): 9.8 min on 16 vCPUs (Intel Xeon).", "UppASD, classical Heisenberg Monte Carlo temperature scan with the model's ground state and spin waves (4 spins and 88 couplings per cell, supercells of some thousands of spins): 20 s on 2 vCPUs (AMD EPYC).", "Together these used 2.7 vCPU-hours."]}}